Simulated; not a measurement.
{"formula": "BaSnSiSe4", "space_group": "P2_1/m", "property": "surface energy and band edges", "of": {"face": "(0 1 0)", "termination": "Se, with BaSnSiSe2 at 1.80 Å beneath it as cut"}, "method": {"name": "r²SCAN+rVV10 on a slab", "program": "dft"}, "notes": ["The cut isn't flat, but goes round some atoms.", "The cut breaks 6.9 Ba–Se (3.32 to 3.60 Å) and 3.5 Sn–Se (2.94 Å) bonds per nm², for the two new faces together.", "The slab is bare and stoichiometric. A learned potential (PET-OMat) chose its cut and starting positions, from which r²SCAN+rVV10 relaxed it, with its middle held.", "The values leave out spin–orbit coupling.", "The remaining notes are on the crystal's structure and ground state.", "The gap in r²SCAN+rVV10 is typically 20 to 30% too narrow, by our tests."], "caution": "Some of these results are doubtful; see the notes after them.", "values": {"surface_energy_J_per_m2": null, "ionisation_energy_eV": null, "electron_affinity_eV": null}, "structure": {"cell": {"a": 6.923, "b": 6.949, "c": 8.796, "beta": 108.84}, "sites": [["Ba", "2e", 0.2273, 0.25, 0.4376], ["Sn", "2e", 0.261, 0.25, 0.9738], ["Si", "2e", 0.7166, 0.25, 0.8062], ["Se", "2e", 0.9061, 0.25, 0.639], ["Se", "2e", 0.9095, 0.25, 0.0704], ["Se", "4f", 0.4918, 0.0087, 0.2456]], "relaxed_in": "r²SCAN+rVV10", "starting_structure": "a calculated one from the Alexandria database", "slab": {"atoms": 42, "thickness_A": 20.8, "surface_cell": {"a": 6.92, "b": 8.8, "gamma": 108.8}}}, "ground_state": {"method": "r²SCAN+rVV10", "program": "dft", "energy_above_hull_meV_per_atom": 28, "magnetic_order": "none"}, "notes_on_the_results": {"notes": ["More than 3.5 Å below the face, neighbouring atoms move 0.7 Å against each other as the slab relaxes, so it may no longer be a piece of this crystal. So its figures are unreliable, and none is given as a value."], "on_the_method": {"known_error": "None applies, since it gives no value."}}, "run_times": {"this_property": ["The learned potential PET-OMat, first guess at the structure, which DFT may not use (14 atoms): 9 s on 4 vCPUs (Intel Xeon).", "The learned potential PET-OMat, screening and relaxations of candidate slabs, 3 runs (at most 128 atoms): from 68 s (1 face) to 4.2 min (13 faces) on 16 vCPUs, summing to 6.4 min.", "r²SCAN+rVV10 relaxation in a fixed cell, 6 runs (6 k-points, cell with vacuum): from 23 s (28 atoms, 5 steps) to 64 s (42 atoms, 10 steps) on 16 vCPUs (Intel Xeon), summing to 3.5 min.", "r²SCAN+rVV10 single point, 6 runs (9 k-points, cell with vacuum): from 11 s (28 atoms) to 34 s (42 atoms) on 16 vCPUs (Intel Xeon), summing to 2.1 min.", "r²SCAN+rVV10 single point, 5 runs: from 23 s (14 atoms, 36 k-points) to 32 s (28 atoms, 4 k-points, cell with vacuum) on 4 vCPUs (Intel Xeon), summing to 2.2 min.", "r²SCAN+rVV10 single point with band energies, 3 runs (42 atoms, 9 k-points, cell with vacuum): from 61 s (bands at 16 k-points) to 81 s (bands at 14 k-points) on 16 vCPUs (Intel Xeon), summing to 3.5 min.", "r²SCAN+rVV10 single point with band energies, 2 runs (14 atoms, bands at 1 k-point): 17 s (24 k-points) and 17 s (3×3×3 k-mesh) on 4 vCPUs (Intel Xeon).", "HSE06 single point with band energies (14 atoms, 24 k-points, bands at 7 k-points): 39 s on 16 vCPUs (Intel Xeon).", "HSE06 single point, 2 runs (28 atoms, 4 k-points, cell with vacuum): 51 to 53 s each on 16 vCPUs (Intel Xeon).", "Together these used 5.0 vCPU-hours.", "These runs were for 3 cuts of its faces together."]}}